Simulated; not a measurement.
{"series": "Core levels after adsorption of water and the alcohols, ROH, on hydroxylated α-Al₂O₃(1-102), with 4.1 terminal OH and 4.1 bridging OH per nm²", "what_changes": "the group R", "about": "These values are gathered from the members' own records, and the series may have further members that aren't given here. A pair of members is compared in the methods that have both. The methods disagree on it if two put it in opposite orders, each by more than any stated margin, and it's otherwise too close to tell if one is within that margin. Signs are counted likewise. A percentage is null where the mean size is within the margin. Agreement between methods doesn't show that they're right.", "quantities": [{"quantity": "O 1s binding energy from the clean face's vacuum level, in eV", "methods_and_checks": ["Plane-wave PAW DFT in VASP 6.6.1, as the difference of total energies with and without a core hole, corrected on a surface for the hole's periodic images. Each functional takes the same structure, which r²SCAN+rVV10 in our DFT code relaxed, mostly from a learned potential's proposal. Each element's binding energies are tied to one measured line, so the functionals' agreement on their size shows little, and it's their changes between members that test them. The runs have a frozen core, and on our test molecules r²SCAN's 2p shifts of Al, Si, P and S were on average 6 to 7% larger than all-electron PySCF's, by up to 0.6 eV, and some metals' were off by as large a share or more. A small shift whose initial- and final-state parts nearly cancel can be off by a larger one. A member with unlike atoms of an element gives the sort that its note names. Unless the quantity names an element, that atom can be of another element from one member to the next, as the one that binds comes first. Outside metals each face has its own zero, its vacuum level, so a change of binding energy between faces includes that of their potentials, and spectra wouldn't show it as it stands. Members can differ in their site and coverage, and their own records have the known errors."], "members": [{"member": "MeOH", "note": "1s of O in MeOH, bonded to H and C, and to Al of the surface", "r²SCAN": 538.53, "HSE06": 538.52, "PBEsol": 538.51}, {"member": "EtOH", "note": "1s of O in EtOH, bonded to H and C, and to Al of the surface", "r²SCAN": 538.28, "HSE06": 538.27, "PBEsol": 538.26}], "agreement": {"margin": 0.1, "all methods": {"on_each_member's_sign": {"agree": 2, "disagree": 0}, "on_each_pair's_order": {"agree": 1, "disagree": 0}}, "HSE06 against r²SCAN": {"on_each_member's_sign": {"agree": 2, "disagree": 0}, "on_each_pair's_order": {"agree": 1, "disagree": 0}, "mean_difference": -0.01, "mean_absolute_difference_as_percent_of_the_mean_size": 0.0, "mean_absolute_difference_in_changes_between_members_as_percent_of_their_mean_size": 0.0}, "PBEsol against r²SCAN": {"on_each_member's_sign": {"agree": 2, "disagree": 0}, "on_each_pair's_order": {"agree": 1, "disagree": 0}, "mean_difference": -0.02, "mean_absolute_difference_as_percent_of_the_mean_size": 0.0, "mean_absolute_difference_in_changes_between_members_as_percent_of_their_mean_size": 0.0}}}, {"quantity": "shift of the named atom's line from the free molecule's, in eV", "methods_and_checks": ["Plane-wave PAW DFT in VASP 6.6.1, as the difference of total energies with and without a core hole, corrected on a surface for the hole's periodic images. Each functional takes the same structure, which r²SCAN+rVV10 in our DFT code relaxed, mostly from a learned potential's proposal. Each element's binding energies are tied to one measured line, so the functionals' agreement on their size shows little, and it's their changes between members that test them. The runs have a frozen core, and on our test molecules r²SCAN's 2p shifts of Al, Si, P and S were on average 6 to 7% larger than all-electron PySCF's, by up to 0.6 eV, and some metals' were off by as large a share or more. A small shift whose initial- and final-state parts nearly cancel can be off by a larger one. A member with unlike atoms of an element gives the sort that its note names. Unless the quantity names an element, that atom can be of another element from one member to the next, as the one that binds comes first. Outside metals each face has its own zero, its vacuum level, so a change of binding energy between faces includes that of their potentials, and spectra wouldn't show it as it stands. Members can differ in their site and coverage, and their own records have the known errors."], "members": [{"member": "MeOH", "note": "1s of O in MeOH, bonded to H and C, and to Al of the surface; counted from free MeOH's O bonded to H and C", "r²SCAN": -0.57, "HSE06": -0.58, "PBEsol": -0.67}, {"member": "EtOH", "note": "1s of O in EtOH, bonded to H and C, and to Al of the surface; counted from free EtOH's O bonded to H and C", "r²SCAN": -0.49, "HSE06": -0.49, "PBEsol": -0.57}], "agreement": {"margin": 0.1, "all methods": {"on_each_member's_sign": {"agree": 2, "disagree": 0}, "on_each_pair's_order": {"agree": 0, "disagree": 0, "too_close_to_tell": 1}}, "HSE06 against r²SCAN": {"on_each_member's_sign": {"agree": 2, "disagree": 0}, "on_each_pair's_order": {"agree": 0, "disagree": 0, "too_close_to_tell": 1}, "mean_difference": -0.005, "mean_absolute_difference_as_percent_of_the_mean_size": 0.9, "mean_absolute_difference_in_changes_between_members_as_percent_of_their_mean_size": null}, "PBEsol against r²SCAN": {"on_each_member's_sign": {"agree": 2, "disagree": 0}, "on_each_pair's_order": {"agree": 0, "disagree": 0, "too_close_to_tell": 1}, "mean_difference": -0.09, "mean_absolute_difference_as_percent_of_the_mean_size": 17.0, "mean_absolute_difference_in_changes_between_members_as_percent_of_their_mean_size": null}}}, {"quantity": "C 1s binding energy from the clean face's vacuum level, in eV", "methods_and_checks": ["Plane-wave PAW DFT in VASP 6.6.1, as the difference of total energies with and without a core hole, corrected on a surface for the hole's periodic images. Each functional takes the same structure, which r²SCAN+rVV10 in our DFT code relaxed, mostly from a learned potential's proposal. Each element's binding energies are tied to one measured line, so the functionals' agreement on their size shows little, and it's their changes between members that test them. The runs have a frozen core, and on our test molecules r²SCAN's 2p shifts of Al, Si, P and S were on average 6 to 7% larger than all-electron PySCF's, by up to 0.6 eV, and some metals' were off by as large a share or more. A small shift whose initial- and final-state parts nearly cancel can be off by a larger one. A member with unlike atoms of an element gives the sort that its note names. Unless the quantity names an element, that atom can be of another element from one member to the next, as the one that binds comes first. Outside metals each face has its own zero, its vacuum level, so a change of binding energy between faces includes that of their potentials, and spectra wouldn't show it as it stands. Members can differ in their site and coverage, and their own records have the known errors."], "members": [{"member": "MeOH", "note": "1s of C in MeOH, bonded to 3 H and O", "r²SCAN": 291.93, "HSE06": 291.98, "PBEsol": 291.8}, {"member": "EtOH", "note": "1s of C in EtOH, bonded to 2 H, O and C", "r²SCAN": 291.8, "HSE06": 291.86, "PBEsol": 291.71}], "agreement": {"margin": 0.1, "all methods": {"on_each_member's_sign": {"agree": 2, "disagree": 0}, "on_each_pair's_order": {"agree": 0, "disagree": 0, "too_close_to_tell": 1}}, "HSE06 against r²SCAN": {"on_each_member's_sign": {"agree": 2, "disagree": 0}, "on_each_pair's_order": {"agree": 1, "disagree": 0}, "mean_difference": 0.055, "mean_absolute_difference_as_percent_of_the_mean_size": 0.0, "mean_absolute_difference_in_changes_between_members_as_percent_of_their_mean_size": 7.7}, "PBEsol against r²SCAN": {"on_each_member's_sign": {"agree": 2, "disagree": 0}, "on_each_pair's_order": {"agree": 0, "disagree": 0, "too_close_to_tell": 1}, "mean_difference": -0.11, "mean_absolute_difference_as_percent_of_the_mean_size": 0.0, "mean_absolute_difference_in_changes_between_members_as_percent_of_their_mean_size": 30.8}}}, {"quantity": "shift from the substrate's own line, of a surface atom that the species has changed, in eV", "methods_and_checks": ["Plane-wave PAW DFT in VASP 6.6.1, as the difference of total energies with and without a core hole, corrected on a surface for the hole's periodic images. Each functional takes the same structure, which r²SCAN+rVV10 in our DFT code relaxed, mostly from a learned potential's proposal. Each element's binding energies are tied to one measured line, so the functionals' agreement on their size shows little, and it's their changes between members that test them. The runs have a frozen core, and on our test molecules r²SCAN's 2p shifts of Al, Si, P and S were on average 6 to 7% larger than all-electron PySCF's, by up to 0.6 eV, and some metals' were off by as large a share or more. A small shift whose initial- and final-state parts nearly cancel can be off by a larger one. A member with unlike atoms of an element gives the sort that its note names. Unless the quantity names an element, that atom can be of another element from one member to the next, as the one that binds comes first. Outside metals each face has its own zero, its vacuum level, so a change of binding energy between faces includes that of their potentials, and spectra wouldn't show it as it stands. Members can differ in their site and coverage, and their own records have the known errors."], "members": [{"member": "MeOH", "note": "2p3/2 of surface Al bonded to 5 O, and to O of the species", "r²SCAN": 0.24, "HSE06": 0.26, "PBEsol": 0.24}, {"member": "EtOH", "note": "2p3/2 of surface Al bonded to 5 O, and to O of the species", "r²SCAN": 0.26, "HSE06": 0.29, "PBEsol": 0.26}], "agreement": {"margin": 0.1, "all methods": {"on_each_member's_sign": {"agree": 2, "disagree": 0}, "on_each_pair's_order": {"agree": 0, "disagree": 0, "too_close_to_tell": 1}}, "HSE06 against r²SCAN": {"on_each_member's_sign": {"agree": 2, "disagree": 0}, "on_each_pair's_order": {"agree": 0, "disagree": 0, "too_close_to_tell": 1}, "mean_difference": 0.025, "mean_absolute_difference_as_percent_of_the_mean_size": 10.0, "mean_absolute_difference_in_changes_between_members_as_percent_of_their_mean_size": null}, "PBEsol against r²SCAN": {"on_each_member's_sign": {"agree": 2, "disagree": 0}, "on_each_pair's_order": {"agree": 0, "disagree": 0, "too_close_to_tell": 1}, "mean_difference": 0.0, "mean_absolute_difference_as_percent_of_the_mean_size": 0.0, "mean_absolute_difference_in_changes_between_members_as_percent_of_their_mean_size": null}}}]}